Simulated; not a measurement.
{"formula": "NbMo3", "space_group": "P4/mmm", "property": "relaxed structure and formation energy", "method": {"name": "r²SCAN", "program": "dft", "known_error": "On alloys and other crystals with few anions or none in our tests, it missed measured formation enthalpies by 0.05 eV per atom and volumes by 1.5% on average. Its competing phases and elements may have used any of our builds. Put on one zero, their energies agreed within 0.13 meV per atom in nine of ten, but about one magnetic run in fifty ended in another state."}, "notes": ["A learned potential took the relaxation's first steps, and DFT finished it. No distortion of lower symmetry was looked for, except any that an order of spins or orbitals brings, so the crystal may be unstable against one.", "The hull is built from a list of measured and predicted phases of these elements, in the same method. Most of those were relaxed by a learned potential and then loosely by DFT, which in a few left the potential's cell as it was.", "In our tests the cohesive energies of 22 transition metals missed by 0.4 eV per atom on average, and a compound carries its elements' errors in proportion.", "The states at the Fermi level are averaged over about 0.1 eV.", "A label such as Mo1 counts that element's sites, in the structure's order.", "The formation energy is relative to bcc Nb and bcc Mo."], "caution": "Some of these results are doubtful; see the notes after them.", "structure": {"cell": {"a": 4.503, "c": 3.184}, "sites": [["Nb", "1a", 0, 0, 0], ["Mo", "1c", 0.5, 0.5, 0], ["Mo", "2e", 0, 0.5, 0.5]], "relaxed_in": "r²SCAN", "before_relaxation": {"source": "a calculated one from the Alexandria database", "space_group": "P4/mmm", "cell": {"a": 4.524, "c": 3.197}, "sites": [["Nb", "1a", 0, 0, 0], ["Mo", "1c", 0.5, 0.5, 0], ["Mo", "2e", 0, 0.5, 0.5]]}}, "values": {"formation_energy_eV_per_atom": -0.086, "energy_above_hull_meV_per_atom": 1, "cohesive_energy_eV_per_atom": 5.92, "band_gap_eV": 0.0, "states_at_fermi_level_per_eV_per_atom": 0.45, "unenhanced_sommerfeld_coefficient_mJ_per_K2_per_mol_of_atoms": 1.05, "density_g_per_cm3": 9.79, "volume_Å3_per_atom": 16.14, "magnetic_order": "none", "dimensions_of_bonding": 3, "is_polar": false, "nearest_neighbours_Å": {"Mo–Mo": 2.76, "Nb–Mo": 2.76}, "neighbours": {"Nb": "12 Mo (8 at 2.76 and 4 at 3.18 Å) and 2 Nb at 3.18 Å", "Mo1": "10 Mo (8 at 2.76 and 2 at 3.18 Å) and 4 Nb at 3.18 Å", "Mo2": "4 Nb at 2.76 Å and 10 Mo (4 at 2.76 and 6 at 3.18 Å)"}, "lowest_mixture_of_other_formulas": [{"formula": "NbMo5", "space_group": "Cmmm", "share_of_atoms": 0.5, "formation_energy_eV_per_atom": -0.061, "structure_is_from": "Alexandria"}, {"formula": "NbMo2", "space_group": "I4/mmm", "share_of_atoms": 0.5, "formation_energy_eV_per_atom": -0.114, "structure_is_from": "OQMD"}], "energy_above_that_mixture_meV_per_atom": 1}, "notes_on_the_results": {"notes": ["Another structure of this formula, one from OQMD in space group Fm-3m, lies 2 meV per atom below the crystal, which counts as a tie, and has nearly the same volume.", "No lower state came from starting with parallel or opposed spins."]}, "run_times": {"relaxation_and_ground_state": ["The learned potential PET-MAD, first guess at the structure, which DFT may not use (4 atoms): 14 s on 4 vCPUs (AMD EPYC).", "r²SCAN single point, 11 runs: from 5 s (4 atoms, 175 k-points, spin-polarised) to 17 s (8 atoms, 252 k-points, spin-polarised, light settings) on 4 vCPUs, summing to 1.8 min.", "r²SCAN relaxation (4 atoms, 512 k-points, 5 steps): 8 s on 4 vCPUs (Intel Xeon).", "r²SCAN relaxation (4 atoms, 3,328 k-points, 5 steps): 4 s on 16 vCPUs (AMD EPYC).", "r²SCAN single point with band energies (4 atoms, 648 k-points, bands at 312 k-points): 8 s on 4 vCPUs (Intel Xeon).", "Together these used 10 vCPU-minutes."]}}